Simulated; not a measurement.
{"formula": "MgCr2Se4", "space_group": "Fd-3m", "property": "infrared spectrum", "method": {"name": "r²SCAN, from the harmonic vibrations at Γ and the Born charges, with those charges from Berry phases, and with the electronic permittivity in HSE06", "program": "dft", "known_error": "In our tests of r²SCAN on 200 measured infrared and Raman lines of 41 crystals, half of the frequencies were within 1.6% and nine in ten within 7%, soft ones worst, but no intensity was compared with a measurement; none of those tests was on a magnet."}, "notes": ["In our tests HSE06's electronic permittivity was 5% below the measured one in MnO, and 7 to 25% below PBEsol+U's in four oxides.", "By symmetry, the optical modes are A1g + Eg + 3T2g, seen in Raman spectra alone; 4T1u, seen in infrared spectra alone; and 2A2u + 2Eu + T1g + 2T2u, seen in neither.", "Only a few kinds of bond are examined in naming a mode's motion, so it may also stretch others.", "The lines are at their harmonic, transverse frequencies. Stability away from Γ wasn't calculated. Intensities are areas, averaged over directions and for a mole of the formula as it's written. A relative one has the largest as 100, and is null where symmetry forbids the line. Only the main shares of the kinetic energy are given.", "The remaining notes are on the crystal's structure and ground state.", "r²SCAN can choose the wrong magnetic order, or give one to a crystal that really has none."], "caution": "Some of these results are doubtful; see the notes after them.", "structure": {"origin_choice": 2, "cell": {"a": 10.717}, "sites": [["Mg", "8a", 0.125, 0.125, 0.125], ["Cr", "16d", 0.5, 0.5, 0.5], ["Se", "32e", 0.2623, 0.2623, 0.2623]], "relaxed_in": "r²SCAN", "starting_structure": "a calculated one from the Materials Project"}, "values": {"infrared_active_lines": 4, "strongest_line_cm-1": 288, "its_intensity_km_per_mol": 616, "total_intensity_km_per_mol": 1591, "highest_polar_longitudinal_frequency_cm-1": 316, "lines": [{"frequency_cm-1": 90, "symmetry": "T2u", "relative_intensity": null, "raman_active": false, "kinetic_energy": "Se 75%, Cr 25%"}, {"frequency_cm-1": 111, "symmetry": "T1u", "relative_intensity": 5, "raman_active": false, "kinetic_energy": "Se 69%, Cr 16%, Mg 15%"}, {"frequency_cm-1": 129, "symmetry": "T2g", "relative_intensity": null, "raman_active": true, "kinetic_energy": "Se 80%, Mg 20%"}, {"frequency_cm-1": 136, "symmetry": "T1g", "relative_intensity": null, "raman_active": false, "kinetic_energy": "Se 100%"}, {"frequency_cm-1": 145, "symmetry": "Eu", "relative_intensity": null, "raman_active": false, "kinetic_energy": "Se 80%, Cr 20%"}, {"frequency_cm-1": 146, "symmetry": "Eg", "relative_intensity": null, "raman_active": true, "kinetic_energy": "Se 100%"}, {"frequency_cm-1": 174, "symmetry": "T2g", "relative_intensity": null, "raman_active": true, "kinetic_energy": "Se 96%"}, {"frequency_cm-1": 205, "symmetry": "A2u", "relative_intensity": null, "raman_active": false, "kinetic_energy": "Se 94%"}, {"frequency_cm-1": 226, "symmetry": "A1g", "relative_intensity": null, "raman_active": true, "kinetic_energy": "Se 100%"}, {"frequency_cm-1": 230, "symmetry": "Eu", "relative_intensity": null, "raman_active": false, "kinetic_energy": "Cr 80%, Se 20%", "motion": "stretches Cr–Se"}, {"frequency_cm-1": 237, "symmetry": "T2u", "relative_intensity": null, "raman_active": false, "kinetic_energy": "Cr 75%, Se 25%", "motion": "stretches Cr–Se"}, {"frequency_cm-1": 247, "symmetry": "T1u", "relative_intensity": 71, "raman_active": false, "kinetic_energy": "Cr 68%, Se 24%", "motion": "stretches Cr–Se"}, {"frequency_cm-1": 281, "symmetry": "T1u", "relative_intensity": 82, "raman_active": false, "kinetic_energy": "Cr 52%, Mg 47%"}, {"frequency_cm-1": 288, "symmetry": "T1u", "relative_intensity": 100, "raman_active": false, "kinetic_energy": "Cr 40%, Se 36%, Mg 24%", "motion": "stretches Cr–Se and Mg–Se"}, {"frequency_cm-1": 289, "symmetry": "A2u", "relative_intensity": null, "raman_active": false, "kinetic_energy": "Cr 94%", "motion": "stretches Cr–Se"}, {"frequency_cm-1": 296, "symmetry": "T2g", "relative_intensity": null, "raman_active": true, "kinetic_energy": "Mg 76%, Se 24%", "motion": "stretches Mg–Se"}]}, "ground_state": {"method": "r²SCAN", "program": "dft", "energy_above_hull_meV_per_atom": 0, "magnetic_order": "ferromagnetic"}, "notes_on_the_results": {"notes": ["The second strongest line, at 281 cm⁻¹, is 82% as strong as the strongest, so a small error could make them change places.", "The Born charges, as means over directions and each element's atoms, are 2.18 for Mg, 2.09 for Cr and −1.59 for Se. A line's dipole needn't follow from the mean Born charges, since their principal values run from 1.27 to 3.73 for Cr. A flat surface's strongest phonon polariton, at which the permittivity is −1, lies at 312 cm⁻¹.", "The remaining notes are on the crystal's structure and ground state.", "Without a U, the gap in r²SCAN of a compound with moments on an open d shell can be several times too narrow."]}, "run_times": {"this_property": ["r²SCAN finite-difference Γ-point phonons with their ground state (14 atoms, 4×4×4 k-mesh, spin-polarised): 69 s on 16 vCPUs (AMD EPYC).", "r²SCAN single point with Berry-phase polarisation (14 atoms, 5×5×5 k-mesh, spin-polarised): 20 s on 4 vCPUs (AMD EPYC).", "r²SCAN single point with Berry-phase polarisation, 4 runs (14 atoms, 5×5×5 k-mesh, spin-polarised): 20 to 30 s each on 16 vCPUs (AMD EPYC), summing to 1.7 min.", "HSE06 single point (14 atoms, 3×3×3 k-mesh, spin-polarised): 22 s on 16 vCPUs (AMD EPYC).", "HSE06 DFPT permittivity and Born charges with their ground state (14 atoms, 3×3×3 k-mesh, further k-points of its own for the field's response, spin-polarised): 4.7 min on 32 vCPUs (AMD EPYC).", "Together these used 3.4 vCPU-hours."]}}